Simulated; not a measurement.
{"material": "anatase TiO₂ with 1 Zr for Ti in 8 formula units, stress-free", "wanted": "its permittivity, soft modes and gap, as a capacitor's dielectric", "series": ["anatase TiO₂ with n times 1 Zr for Ti, in the lowest arrangement found, stress-free: the share changes", "anatase TiO₂ with n times 1 Zr for Ti, with its cations in a quasi-random order, stress-free: the share changes", "anatase TiO₂ with 1 M for Ti in 8 formula units, stress-free: M changes"], "method": "Plane-wave PAW DFT in VASP 6.6.1 (a patched build, r10), at 0 K and without spin, in a neutral periodic cell, Ti₇ZrO₁₆. It has a cutoff of 600 eV, mostly the GW potentials, a correction for Pulay stress, and 8 k-points, moved a quarter of a step off Γ. The learned potential PET-MAD searched for distortions from 34 shaken starts, and PBEsol relaxed its lowest minimum. Each functional relaxed the atoms and the lattice itself, and went on downhill wherever a vibration at Γ was unstable, alone or with a strain, whose stiffness was taken from the learned potential. So only distortions with this cell's period were tried. Force constants are by central differences: along all 69 directions in PBEsol, and along the soft and polar ones (16 in r²SCAN+rVV10 and 16 in the LDA) in the others, with PBEsol's between the rest. Optical permittivities and Born charges are by perturbation theory, which VASP doesn't have for meta-GGAs. So each permittivity that is labelled r²SCAN+rVV10 has that functional's structure and forces, but PBEsol's optical part and Born charges on that structure. For fields of 1 MV/cm, the atoms are relaxed at fixed strain under the field's forces on their zero-field Born charges, with the symmetry that the field leaves. Gaps are on a finer mesh through Γ. A hybrid's is for the r²SCAN+rVV10 structure, as PBEsol's gap there plus the hybrid's change from it on a coarse mesh. The dielectric-dependent hybrid is PBE0 with its share of exact exchange set to 1 over PBEsol's mean optical permittivity there.", "definitions": "Permittivities are relative and at fixed strain, for one domain with classical ions at 0 K, and have no part from moving walls, hopping defects or carriers. a, b and c are the conventional axes of the ideal anatase structure, as this cell deforms them. Where it shears them, values along a, b and c are along the three perpendicular directions that lie nearest to them. A mean is a third of the trace. A numerical range is for every force constant being 0.1 eV/Å² stiffer or softer, and a permittivity is given as over a value where a direction that carries a dipole is too flat to resolve. The permittivity between two fields is the change in electric displacement over the change in field, each applied to the relaxed cell. An axis's soft mode is the lowest transverse vibration that gives at least a tenth of the ions' permittivity along it, or else the one that gives most. Where several give about a tenth, a slight change in the forces can change which that is. A negative frequency is an imaginary one. A polar distortion is one that allows a polarisation which the ions on their ideal sites wouldn't, and may be only a dopant's off-centring. Shifts are from the nearest ideal sites, less the anions' mean shift. Their polarisation has no part from the electrons, and includes that of the atoms that move around a dopant or vacancy, which isn't ferroelectricity. Space groups hold within 0.012 Å, and coordinations are Hoppe's effective ones. A cell's framework is the bonds of the cations on Ti's sites, up to 1.3 times each one's mean length. The cell counts as its phase while it keeps most of the ideal framework's bonds, gains few others, and keeps roughly its shape, so it may be tilted, distorted, or rebuilt around a dopant.", "known_errors": ["Against measurements, where the first method is judged by marks that were set beforehand. In these checks alone, a cell with any polar distortion counts as having a 1/ε of 0, since none of the measured crystals is ferroelectric.", "1/ε of rutile, anatase, SnO₂ and GeO₂ at room temperature, in r²SCAN+rVV10, PBEsol and the LDA: 7 values are off by a mean 27%, 31% and 21%, or with signs −23%, −31% and −19% (mark 20%). That misses.", "1/ε of rutile, titanates and BaZrO₃ under 50 K, in r²SCAN+rVV10, PBEsol and the LDA: 6 values are off by a mean 32%, 49% and 31%, or with signs −27%, −49% and −2.7% (mark 20%). That misses.", "1/ε between undoped oxides or their axes, in r²SCAN+rVV10, PBEsol and the LDA: 20 changes are off by 23%, 24% and 26% of their mean size (mark 50%); the sign is right in 20, 20 and 20 of 20 (mark 80%). That passes. Scored again afterwards, with each polar cell's own permittivity: 20 changes are off by 24%, 26% and 26% of their mean size; the sign is right in 20, 19 and 20 of 20.", "1/ε with doping or alloying, in rutile, perovskites and MgO, where Al in rutile has only a sign, in r²SCAN+rVV10, PBEsol and the LDA: 7 changes are off by 132%, 122% and 136% of their mean size (mark 50%); the sign is right in 8, 5 and 7 of 10 (mark 80%). That misses. Scored again afterwards, with each polar cell's own permittivity: 7 changes are off by 62%, 72% and 63% of their mean size; the sign is right in 8, 6 and 7 of 10.", "SrTiO₃'s permittivity between ±1 MV/cm at room temperature, from a fit that is probably extrapolated, and which of two directions in rutile a field lowers more, in r²SCAN+rVV10, PBEsol and the LDA: 1 value is off by 39%, 54% and 17%, or with signs 39%, 54% and 17% (mark 30%); the sign is right in 1, 1 and 1 of 1 (mark 100%). That misses.", "Undoped oxides' soft modes at room temperature, in r²SCAN+rVV10, PBEsol and the LDA: 11 values are off by a mean 17%, 27% and 15%, or with signs −14%, −27% and −9% (mark 15%). That misses.", "Undoped oxides' lattice constants at room temperature, in r²SCAN+rVV10, PBEsol and the LDA: 12 values are off by a mean 0.2%, 0.3% and 1.2%, or with signs −0.2%, −0.3% and −1.2% (mark 0.5%). That passes.", "Undoped oxides' optical permittivity, which for the first method is PBEsol's on its structure, in r²SCAN+rVV10, PBEsol and the LDA: 7 values are off by a mean 15%, 16% and 15%, or with signs 15%, 16% and 15% (mark 10%). That misses.", "Undoped oxides' gaps, mostly optical ones, in HSE06, the dielectric-dependent hybrid, r²SCAN+rVV10, PBEsol and the LDA: 18 values are off by a mean 8%, 6%, 29%, 42% and 40%, or with signs −2.6%, 3.0%, −29%, −42% and −40% (mark 10%); 11 changes are off by 38%, 20%, 38%, 48% and 43% of their mean size (mark 50%); the sign is right in 10, 11, 10, 9 and 10 of 11 (mark 80%). That passes.", "A ferroelectric cell's permittivity is that of one frozen domain. So a dopant or strain that makes it more polar can lower it here, and yet raise it at room temperature, by bringing the Curie point nearer. No such permittivity has a check against measurements.", "A finer k-mesh moved a soft mode's force constant by up to 0.1 eV/Å² in rutile, anatase and SrTiO₃, which is about 3% of a permittivity of 100, and 30% of one of 1,000. Equivalent axes can differ by as much. Four cases were repeated whole on finer meshes, which moved their gaps by under 1%.", "In the first 63 repeats in Quantum ESPRESSO, with other potentials, PBEsol's 1/ε differed by a median 3%. Soft crystals differed more: KTaO₃'s permittivity was about 330 here and 2,500 there, and BaO's 109 and 75.", "A doped cell is one arrangement, and not an average over them. So the arrangement, and the cell's shape, can decide the sign of a change, and of a trend with the share.", "The learned potential slightly favours polar forms. Of the first 135 cells that were searched again from another seed, two ended lower, by 1 and 4 meV per formula unit. "], "static_permittivity_along_a_b_c": {"r²SCAN+rVV10": [79.0, 79.0, 25.8], "PBEsol": [94.2, 94.2, 27.3], "LDA": [63.1, 63.1, 25.1]}, "mean_static_permittivity": {"r²SCAN+rVV10": 61.3, "PBEsol": 71.9, "LDA": 50.4}, "optical_permittivity_along_a_b_c": {"PBEsol on the r²SCAN+rVV10 structure": [6.56, 6.56, 5.95], "PBEsol": [6.55, 6.55, 5.94], "LDA": [6.58, 6.58, 5.95]}, "along b (the most polarisable axis in PBEsol)": {"static_permittivity's_numerical_range": {"r²SCAN+rVV10": [76.2, 82.3], "PBEsol": [89.6, 99.7], "LDA": [61.7, 64.6]}, "permittivity_between_fields_of_±1_MV_per_cm": {"r²SCAN+rVV10": 72.0, "PBEsol": 79.9, "LDA": 61.3}, "polarisation_gained_in_each_field_uC_per_cm2": {"r²SCAN+rVV10": [6.29, 6.29], "PBEsol": [6.99, 6.99], "LDA": [5.34, 5.34]}, "energy_stored_in_each_field_J_per_cm3": {"r²SCAN+rVV10": [3.0, 3.0], "PBEsol": [3.23, 3.23], "LDA": [2.62, 2.62]}}, "soft_mode_along_a_b_c_per_cm": {"r²SCAN+rVV10": [99, 99, 306], "PBEsol": [88, 88, 295], "LDA": [109, 109, 309]}, "its_share_of_the_ions'_permittivity": {"r²SCAN+rVV10": [0.32, 0.32, 0.44], "PBEsol": [0.36, 0.36, 0.46], "LDA": [0.18, 0.18, 0.42]}, "the_cell's_lowest_and_highest_optical_vibration_per_cm": {"PBEsol": [57, 830]}, "gap_eV": {"r²SCAN+rVV10": 2.54, "PBEsol": 2.15, "LDA": 2.12, "HSE06": 3.68, "dielectric-dependent hybrid": 3.56}, "dielectric-dependent_hybrid's_share_of_exact_exchange": 0.157, "space_group": {"r²SCAN+rVV10": "P-42m", "PBEsol": "P-42m", "LDA": "P-42m"}, "a_b_c_A": {"r²SCAN+rVV10": [3.801, 3.801, 9.701], "PBEsol": [3.796, 3.796, 9.721], "LDA": [3.768, 3.768, 9.634]}, "angles_deg": {"r²SCAN+rVV10": [90.0, 90.0, 90.0], "PBEsol": [90.0, 90.0, 90.0], "LDA": [90.0, 90.0, 90.0]}, "volume_per_formula_unit_A3": {"r²SCAN+rVV10": 35.04, "PBEsol": 35.01, "LDA": 34.2}, "mean_polar_shift_of_Ti_along_a_b_c_A": {"r²SCAN+rVV10": [0.0, 0.0, 0.0], "PBEsol": [0.0, 0.0, 0.0], "LDA": [0.0, 0.0, 0.0]}, "what_explains_them_in_r²SCAN+rVV10": {"by_element": {"Ti": {"mean_bond_A": 1.949, "shortest_bond_A": 1.898, "coordination": 5.9, "largest_shift_A": 0.08, "mean_PBEsol_born_charge_along_a_b_c_e": [6.49, 6.49, 5.56]}, "Zr": {"mean_bond_A": 2.06, "shortest_bond_A": 2.036, "coordination": 5.9, "largest_shift_A": 0.0, "mean_PBEsol_born_charge_along_a_b_c_e": [5.91, 5.91, 5.82]}, "O": {"largest_shift_A": 0.12, "mean_PBEsol_born_charge_along_a_b_c_e": [-3.21, -3.21, -2.8]}}, "framework's_bonds": {"ideal": 48, "lost": 0, "new": 0}, "valence_edge": {"over_the_mean_potential_at_the_oxygen_cores_eV": 122.28, "elements'_shares": {"O": 0.97}}, "conduction_edge": {"over_the_mean_potential_at_the_oxygen_cores_eV": 124.82, "elements'_shares": {"Ti": 0.97}}}, "changes": {"from": "anatase TiO₂, stress-free", "1000 over the mean static permittivity": {"r²SCAN+rVV10": -4.7, "PBEsol": -5.4, "LDA": -2.6, "methods_agree_on_the_sign": "yes"}, "the permittivity between fields of ±1 MV/cm along the most polarisable axis": {"r²SCAN+rVV10": 14.7, "PBEsol": 17.3, "LDA": 8.2, "methods_agree_on_the_sign": "yes"}, "the gap, in eV": {"r²SCAN+rVV10": -0.01, "PBEsol": 0.01, "LDA": 0.01, "HSE06": -0.01, "dielectric-dependent hybrid": 0.06, "methods_agree_on_the_sign": "too close to tell"}}, "r²SCAN+rVV10_structure": {"cell_A": [[3.801, 3.801, 0.0], [3.801, -3.801, 0.0], [0.0, 0.0, -9.701]], "fractional_positions": {"Ti": "0.0000 0.5000 0.5000; 0.2472 0.2528 0.2424; 0.0000 0.0000 0.0000; 0.2472 0.7472 0.7576; 0.7528 0.2528 0.7576; 0.7528 0.7472 0.2424; 0.5000 0.5000 0.0000", "Zr": "0.5000 0.0000 0.5000", "O": "0.0000 0.5000 0.2858; 0.0000 0.5000 0.7142; 0.0000 0.0000 0.7966; 0.5000 0.0000 0.2814; 0.2489 0.2511 0.0396; 0.2406 0.2594 0.4478; 0.5000 0.0000 0.7186; 0.0000 0.0000 0.2034; 0.2406 0.7406 0.5522; 0.2489 0.7489 0.9604; 0.5000 0.5000 0.7966; 0.7594 0.2594 0.5522; 0.7511 0.7489 0.0396; 0.7594 0.7406 0.4478; 0.7511 0.2511 0.9604; 0.5000 0.5000 0.2034"}}, "run_times": ["a search with the learned potential PET-MAD (24 atoms): 84 s on 16 vCPUs (AMD EPYC).", "PBEsol relaxation in VASP, 2 runs (24 atoms): 118 to 190 s each on 16 vCPUs (AMD EPYC).", "PBEsol forces on displaced atoms in VASP (24 atoms): 900 s on 16 vCPUs (AMD EPYC).", "r²SCAN+rVV10 relaxation in VASP (24 atoms): 534 s on 16 vCPUs (Intel Xeon).", "PBEsol permittivity and Born charges by perturbation theory in VASP, 2 runs (24 atoms): 518 to 752 s each on 16 vCPUs (AMD EPYC).", "r²SCAN+rVV10 forces on displaced atoms in VASP, 2 runs (24 atoms): 739 to 889 s each on 16 vCPUs (AMD EPYC).", "r²SCAN+rVV10 relaxation under constant forces in VASP (24 atoms): 1,869 s on 16 vCPUs (AMD EPYC).", "r²SCAN+rVV10 levels on a fine mesh in VASP (24 atoms): 569 s on 16 vCPUs (AMD EPYC).", "PBEsol relaxation under constant forces in VASP (24 atoms): 219 s on 16 vCPUs (AMD EPYC).", "PBEsol levels on a fine mesh in VASP, 2 runs (24 atoms): 317 to 350 s each on 16 vCPUs (AMD EPYC).", "LDA relaxation in VASP (24 atoms): 184 s on 16 vCPUs (AMD EPYC).", "LDA forces on displaced atoms in VASP (24 atoms): 413 s on 16 vCPUs (AMD EPYC).", "LDA permittivity and Born charges by perturbation theory in VASP (24 atoms): 479 s on 16 vCPUs (AMD EPYC).", "LDA relaxation under constant forces in VASP (24 atoms): 138 s on 16 vCPUs (AMD EPYC).", "LDA levels on a fine mesh in VASP (24 atoms): 306 s on 16 vCPUs (AMD EPYC).", "HSE06 single point in VASP (24 atoms): 811 s on 32 vCPUs (AMD EPYC).", "dielectric-dependent hybrid single point in VASP (24 atoms): 557 s on 32 vCPUs (AMD EPYC)."]}